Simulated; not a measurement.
{"formula": "Ba2AuIn7", "space_group": "P-4m2", "property": "plasma frequency and Fermi velocity", "method": {"name": "r²SCAN", "program": "The DFT code and BoltzTraP2 26.3.1", "known_error": "In our tests on 28 metals, its plasma frequencies missed the measured ones by 13% in the median and were mostly too high, most of all in the magnets Fe and FeSn, at 1.7 and 2.6 times the measured."}, "notes": ["BoltzTraP2 interpolated the bands from 8694 irreducible k-points. The sums over the Fermi surface are at 300 K, without spin–orbit coupling. The plasma frequency is Drude's, unscreened. All electrons are taken to have one mean free path λ, which isn't calculated. Correlations that make electrons heavier are left out."], "values": {"plasma_frequency_eV": 4.19, "rms_fermi_velocity_1e5_m_per_s": 7.21, "resistivity_times_mean_free_path_1e-16_ohm_m2": 21.2, "lowest_plasma_frequency_eV": 2.91, "highest_plasma_frequency_eV": 4.7, "resistivity_times_mean_free_path_along_best_axis_1e-16_ohm_m2": 16.9, "resistivity_times_mean_free_path_along_worst_axis_1e-16_ohm_m2": 43.4}, "structure": {"cell": {"a": 4.935, "c": 11.973}, "sites": [["Ba", "2g", 0, 0.5, 0.2415], ["Au", "1a", 0, 0, 0], ["In", "1b", 0.5, 0.5, 0], ["In", "1c", 0.5, 0.5, 0.5], ["In", "1d", 0, 0, 0.5], ["In", "2g", 0, 0.5, 0.6386], ["In", "2g", 0, 0.5, 0.8774]], "relaxed_in": "r²SCAN", "starting_structure": "a calculated one from the Alexandria database"}, "ground_state": {"method": "r²SCAN", "program": "dft", "energy_above_hull_meV_per_atom": 35, "magnetic_order": "none"}, "notes_on_the_results": {"notes": ["The plasma frequency is 4.70 eV in the ab plane and 2.91 along c, with a root mean square of 4.19. On their own k-mesh, these sums have 0.38 states per eV and atom at the Fermi level.", "The resistivity times λ is 16.9 × 10⁻¹⁶ Ω m² in the ab plane and 43.4 along c, with a harmonic mean of 21.2.", "The remaining notes are on the crystal's structure and ground state.", "Another structure of this formula, one built by analogy with a form of Ca₂AuGa₇, in space group P4mm, lies 34 meV per atom below the crystal."]}, "run_times": {"this_property": ["r²SCAN single point with band energies (10 atoms, 144 k-points, bands at 40 k-points): 33 s on 4 vCPUs (AMD EPYC).", "r²SCAN single point with band energies, 16 runs (10 atoms, 144 k-points): from 14 s (bands at 84 k-points) to 2.1 min (bands at 2,174 k-points) on 16 vCPUs (AMD EPYC), summing to 18 min.", "BoltzTraP2, band interpolation and Boltzmann transport, 5 runs (10 atoms, 4 bands): from 4 s (40 irreducible k-points) to 13 s (1,176 irreducible k-points) on 4 vCPUs (AMD EPYC), summing to 31 s.", "BoltzTraP2, band interpolation and Boltzmann transport, 2 runs (10 atoms, 4 bands): 43 s (3,200 irreducible k-points) and 6.3 min (8,694 irreducible k-points) on 32 vCPUs.", "Together these used 8.8 vCPU-hours."]}}